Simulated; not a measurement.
{"formula": "Ba4CuIr2O9", "space_group": "P1", "property": "band gap", "method": {"name": "HSE06, without phonons or spin–orbit coupling, but for the values that name the coupling", "program": "dft", "known_error": "In our tests on nine magnetic oxides of copper, HSE06's gap was always wider than the measured one, by 1.4 eV on average."}, "notes": ["Whether the gap is direct is judged in the zone of the magnetic cell, which is twice as large as the crystal's primitive cell and folds its bands.", "That is with the moments along c, and is only an estimate, since a magnet's band edges may be other states in the two methods.", "The remaining notes are on the crystal's structure and ground state.", "r²SCAN can choose the wrong magnetic order, or give one to a crystal that really has none."], "caution": "The crystal's structure or ground state is in some doubt; see the notes after the results.", "structure": {"cell": {"a": 8.131, "b": 10.198, "c": 10.225, "alpha": 60.29, "beta": 89.84, "gamma": 89.99}, "sites": [["Ba", "1a", 0, 0, 0], ["Ba", "1a", 0.0003, 0.6522, 0.6801], ["Ba", "1a", 0.2467, 0.2997, 0.0139], ["Ba", "1a", 0.2537, 0.008, 0.6594], ["Ba", "1a", 0.2529, 0.6567, 0.3658], ["Ba", "1a", 0.4946, 0.6799, 0.6831], ["Ba", "1a", 0.4992, 0.968, 0.0312], ["Ba", "1a", 0.5038, 0.3173, 0.3297], ["Ba", "1a", 0.7466, 0.6317, 0.3397], ["Ba", "1a", 0.7494, 0.3372, 1], ["Ba", "1a", 0.7492, 0.9937, 0.6968], ["Ba", "1a", 0.999, 0.3199, 0.3491], ["Cu", "1a", 0.2599, 0.6009, 0.0656], ["Cu", "1a", 0.5002, 0.3248, 0.7343], ["Cu", "1a", 0.7401, 0.9309, 0.4013], ["Ir", "1a", 0.086, 0.9921, 0.3377], ["Ir", "1a", 0.1537, 0.328, 0.6686], ["Ir", "1a", 0.3943, 0.9905, 0.3387], ["Ir", "1a", 0.6056, 0.6624, 0.0062], ["Ir", "1a", 0.8461, 0.3267, 0.6709], ["Ir", "1a", 0.9139, 0.666, 1.0022], ["O", "1a", 0.0013, 0.1704, 0.6681], ["O", "1a", 0.0398, 0.8321, 0.846], ["O", "1a", 0.0728, 0.6563, 0.1553], ["O", "1a", 0.0753, 0.5241, 0.9941], ["O", "1a", 0.2387, 0.8325, 0.5118], ["O", "1a", 0.242, 0.1555, 0.3292], ["O", "1a", 0.2406, 0.9781, 0.1844], ["O", "1a", 0.2839, 0.3316, 0.5045], ["O", "1a", 0.3133, 0.472, 0.6797], ["O", "1a", 0.3119, 0.1764, 0.819], ["O", "1a", 0.4463, 0.5153, 1.0009], ["O", "1a", 0.4488, 0.6459, 0.1664], ["O", "1a", 0.47, 0.8289, 0.8534], ["O", "1a", 0.5286, 0.1447, 0.1729], ["O", "1a", 0.5521, 0.8309, 0.3552], ["O", "1a", 0.5526, -0.0026, 0.4852], ["O", "1a", 0.6853, 0.4747, 0.6732], ["O", "1a", 0.6892, 0.1797, 0.828], ["O", "1a", 0.7154, 0.3179, 0.5135], ["O", "1a", 0.7579, 0.6719, 0.8401], ["O", "1a", 0.7589, 0.8175, 0.0185], ["O", "1a", 0.7608, 0.4912, 0.162], ["O", "1a", 0.9253, -0.0009, 0.4804], ["O", "1a", 0.9265, 0.838, 0.3489], ["O", "1a", 0.96, 0.1482, 0.1723], ["O", "1a", 0.9992, 0.3311, 0.8316], ["O", "1a", 0.9987, 0.4859, 0.5126]], "relaxed_in": "r²SCAN", "starting_structure": "a guess, made by putting other elements into another crystal's structure, and relaxing or resizing it with learned potentials"}, "values": {"band_gap_eV": 1.5, "gap_type": "indirect, but nearly direct", "least_direct_gap_eV": 1.51, "band_gap_with_spin_orbit_eV": 1.6, "sizes_of_the_largest_moments_within_atomic_spheres_μB": {"Cu": 0.69}}, "ground_state": {"method": "r²SCAN", "program": "dft", "energy_above_hull_meV_per_atom": 0, "band_gap_eV": 0.43, "band_gap_with_spin_orbit_eV": 0.53, "magnetic_order": "antiferromagnetic", "kind_of_order_is_decided_in_this_method": false}, "notes_on_the_results": {"notes": ["The gap with spin–orbit coupling is HSE06's, plus the 0.10 eV that the coupling adds to the gap in r²SCAN on this structure.", "The remaining notes are on the crystal's structure and ground state.", "The magnetic order is undecided, since the lowest states are too close to rank with confidence.", "The ground state's band edges weren't searched for again with spin–orbit coupling, so its gap with that may be too wide."]}, "run_times": {"this_property": ["HSE06 single point (96 atoms, 4 k-points, spin-polarised): 3.9 min on 32 vCPUs (AMD EPYC)."]}}